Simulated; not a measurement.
{"formula": "PrErS3", "space_group": "P2_1/m", "property": "electric field gradients and quadrupole couplings", "method": {"name": "r²SCAN", "program": "our DFT code", "known_error": "In our tests on 74 crystals, 83 quadrupole couplings of various elements lay typically 10% from the measured ones, and within 25% four times in five, though small ones can be far off."}, "notes": ["The gradients are for atoms at rest. Vzz is the tensor's principal value of largest size. A coupling is the size of eQVzz/h, for the isotope's tabulated quadrupole moment Q (Stone, IAEA, INDC(NDS)-0833, 2021). A site's number counts its element's sites in the structure's order.", "Any hyperfine field from the 4f moments of Pr and Er is left out.", "The remaining notes are on the crystal's structure and ground state.", "Pr and Er are calculated as trivalent, with their 4f electrons held in the core, so those moments and levels are left out. Their PAW files are pslibrary's, regenerated with an added f projector that was set by agreement with VASP."], "caution": "Some of these results are doubtful; see the notes after them.", "values": {"sites": {"Pr1": {"Vzz_1e21_V_per_m2": null}, "Pr2": {"Vzz_1e21_V_per_m2": null}, "Pr3": {"Vzz_1e21_V_per_m2": null}, "Pr4": {"Vzz_1e21_V_per_m2": null}, "Er1": {"Vzz_1e21_V_per_m2": null}, "Er2": {"Vzz_1e21_V_per_m2": null}, "Er3": {"Vzz_1e21_V_per_m2": null}, "Er4": {"Vzz_1e21_V_per_m2": null}, "S1": {"Vzz_1e21_V_per_m2": -2.56, "asymmetry": 0.21, "Vzz_axis": "along b", "isotope": "33S", "quadrupole_coupling_size_MHz": 4.3, "highest_NQR_line_MHz": 2.17}, "S2": {"Vzz_1e21_V_per_m2": -3.68, "asymmetry": 0.4, "Vzz_axis": "along c", "isotope": "33S", "quadrupole_coupling_size_MHz": 6.18, "highest_NQR_line_MHz": 3.17}, "S3": {"Vzz_1e21_V_per_m2": -2.41, "asymmetry": 0.98, "isotope": "33S", "quadrupole_coupling_size_MHz": 4.04, "highest_NQR_line_MHz": 2.32}, "S4": {"Vzz_1e21_V_per_m2": -3.29, "asymmetry": 0.47, "Vzz_axis": "along b", "isotope": "33S", "quadrupole_coupling_size_MHz": 5.52, "highest_NQR_line_MHz": 2.86}, "S5": {"Vzz_1e21_V_per_m2": -3.73, "asymmetry": 0.85, "Vzz_axis": "along b", "isotope": "33S", "quadrupole_coupling_size_MHz": 6.27, "highest_NQR_line_MHz": 3.49}, "S6": {"Vzz_1e21_V_per_m2": -2.23, "asymmetry": 0.46, "Vzz_axis": "towards a neighbouring Er", "isotope": "33S", "quadrupole_coupling_size_MHz": 3.74, "highest_NQR_line_MHz": 1.94}, "S7": {"Vzz_1e21_V_per_m2": -4.0, "asymmetry": 0.28, "Vzz_axis": "towards a neighbouring Er", "isotope": "33S", "quadrupole_coupling_size_MHz": 6.71, "highest_NQR_line_MHz": 3.4}, "S8": {"Vzz_1e21_V_per_m2": -3.39, "asymmetry": 0.23, "Vzz_axis": "at 69° to its shortest bond (to Er)", "isotope": "33S", "quadrupole_coupling_size_MHz": 5.68, "highest_NQR_line_MHz": 2.86}, "S9": {"Vzz_1e21_V_per_m2": -2.39, "asymmetry": 0.78, "Vzz_axis": "towards a neighbouring Er", "isotope": "33S", "quadrupole_coupling_size_MHz": 4.02, "highest_NQR_line_MHz": 2.2}, "S10": {"Vzz_1e21_V_per_m2": -5.16, "asymmetry": 0.17, "Vzz_axis": "along a (towards a neighbouring Er)", "isotope": "33S", "quadrupole_coupling_size_MHz": 8.66, "highest_NQR_line_MHz": 4.35}, "S11": {"Vzz_1e21_V_per_m2": -2.47, "asymmetry": 0.59, "Vzz_axis": "along a (towards a neighbouring Er)", "isotope": "33S", "quadrupole_coupling_size_MHz": 4.15, "highest_NQR_line_MHz": 2.19}, "S12": {"Vzz_1e21_V_per_m2": -2.24, "asymmetry": 0.47, "Vzz_axis": "towards a neighbouring Pr", "isotope": "33S", "quadrupole_coupling_size_MHz": 3.76, "highest_NQR_line_MHz": 1.95}}}, "structure": {"cell": {"a": 11.05, "b": 3.969, "c": 21.555, "beta": 101.4}, "sites": [["Pr", "2e", 0.0894, 0.25, 0.3636], ["Pr", "2e", 0.2014, 0.25, 0.037], ["Pr", "2e", 0.3075, 0.25, 0.2334], ["Pr", "2e", 0.6958, 0.25, 0.2662], ["Er", "2e", 0.0305, 0.25, 0.8511], ["Er", "2e", 0.1804, 0.25, 0.5458], ["Er", "2e", 0.4466, 0.25, 0.9165], ["Er", "2e", 0.5225, 0.25, 0.5874], ["S", "2e", 0.0362, 0.25, 0.229], ["S", "2e", 0.1262, 0.25, 0.6628], ["S", "2e", 0.2545, 0.25, 0.8237], ["S", "2e", 0.3641, 0.25, 0.4645], ["S", "2e", 0.454, 0.25, 0.1345], ["S", "2e", 0.495, 0.25, 0.7194], ["S", "2e", 0.6431, 0.25, 0.014], ["S", "2e", 0.6576, 0.25, 0.4016], ["S", "2e", 0.7481, 0.25, 0.6729], ["S", "2e", 0.796, 0.25, 0.8649], ["S", "2e", 0.915, 0.25, 0.5365], ["S", "2e", 0.9418, 0.25, 0.0558]], "relaxed_in": "r²SCAN", "starting_structure": "a calculated one from the Materials Project"}, "ground_state": {"method": "r²SCAN", "program": "our DFT code", "energy_above_hull_meV_per_atom": 0, "magnetic_order_without_4f_moments": "none"}, "notes_on_the_results": {"notes": ["In 10²¹ V/m², Vzz comes out as +8.08 (asymmetry 0.12) at Pr1, +2.44 (asymmetry 0.55) at Pr2, −5.43 (asymmetry 0.87) at Pr3, +9.24 (asymmetry 0.41) at Pr4, −6.3 (asymmetry 0.98) at Er1, −6.49 (asymmetry 0.25) at Er2, +7.01 (asymmetry 0.98) at Er3 and −5.84 (asymmetry 0.26) at Er4. That isn't given as a value, since the 4f electrons are frozen as a round shell, which leaves out their own gradient.", "By Löwdin's projections, S10's p orbital along the axis of Vzz holds 1.66 electrons, and the two across it 1.56 each on average; S5's p orbital along the axis of Vzz holds 1.64 electrons, and the two across it 1.57 each on average; S7's p orbital along the axis of Vzz holds 1.65 electrons, and the two across it 1.58 each on average. These counts move charge from anions to cations, so they compare only between sites with like neighbours, and to about 0.03 electron. In our tests an imbalance of under 0.2 electron followed the gradient poorly.", "Where the asymmetry is near 1, Vzz's sign and axis say little.", "The remaining notes are on the crystal's structure and ground state.", "At its size, the gap in r²SCAN is typically 20 to 40% too narrow, by our tests, and can be under half the real one."]}, "run_times": {"this_property": ["Our DFT code, r²SCAN single point with electric field gradients (40 atoms, 48 k-points): 28 s on 16 vCPUs (AMD EPYC).", "Our DFT code, r²SCAN single point (40 atoms, 48 k-points): 52 s on 16 vCPUs (AMD EPYC).", "Together these used 21 vCPU-minutes."]}}